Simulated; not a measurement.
{"formula": "C7H16NPSi", "space_group": "P2_1/m", "property": "orbital make-up of the electronic states", "method": {"name": "r²SCAN+rVV10, with Löwdin's projections of the states", "program": "our DFT code", "known_error": "In our tests on 61 crystals, our DFT code and VASP agreed within 0.05 eV on a centre and 1 point on a share nine times in ten, but another choice of orbitals often changes a share by 10 to 60% of itself, and typically moves a centre by 0.1 eV, or by 0.3 for an early metal's d and 0.7 for a metal's p."}, "notes": ["Our DFT code projects the states on free atoms' orbitals, made orthogonal by Löwdin's method, and our own script averages over energy, so counts and shares are approximate.", "A shell's centre is the mean energy of the middle 80% of its filled states, over all its element's atoms, and its marks are the means around their 10% and 90% points. Its count includes its share of the bonds, so a formally empty shell has one too.", "What a shell has below the lowest energy that is counted, as in the 2s bands of N, O and F, is left out, so its count can be short.", "Energies are from the valence-band top, and states are counted down to −12 eV. A shell may have gaps between its marks, so its centre is a mean and needn't be a level. Weight in a distant band can pull a mark far out, and the centre too.", "The shares of the highest filled and the lowest empty state are means over any states that are degenerate with them. Those within 0.3 eV can differ, since a flatter band nearby can outweigh that state.", "The rest of the states lies in shells that aren't named, such as most elements' outer s, or in no orbital, as between the atoms.", "The remaining notes are on the crystal's structure and ground state.", "In a crystal of molecules, the gap in r²SCAN+rVV10 was typically 35 to 45% narrower than by G₀W₀ in our tests."], "structure": {"cell": {"a": 7.105, "b": 9.715, "c": 7.958, "beta": 112.09}, "sites": [["N", "2e", 0.051, 0.25, 0.0957], ["H", "2e", 0.3664, 0.25, 0.1992], ["H", "2e", 0.796, 0.25, 0.4496], ["H", "4f", 0.1246, -0.0011, 0.3714], ["H", "4f", 0.1387, 0.1165, 0.8321], ["H", "4f", 0.2285, 0.0904, 0.5787], ["H", "4f", 0.2837, 0.6588, 0.7582], ["H", "4f", 0.2549, 0.0277, 0.0406], ["H", "4f", 0.3561, 0.0881, 0.4276], ["H", "4f", 0.4064, 0.1192, 0.9438], ["Si", "2e", 0.0642, 0.25, 0.3244], ["C", "2e", 0.2466, 0.25, 0.0638], ["C", "2e", 0.7982, 0.25, 0.3128], ["C", "2e", 0.8814, 0.25, 0.9538], ["C", "4f", 0.2056, 0.0923, 0.435], ["C", "4f", 0.263, 0.1198, 0.9648], ["P", "2e", 0.6801, 0.25, 0.7804]], "relaxed_in": "r²SCAN+rVV10", "starting_structure": "a measured one from the Crystallography Open Database"}, "values": {"filled_shells": {"N 2p": {"electrons_per_atom": 3.6, "centre_eV": -5.65, "lower_mark_eV": -9.6, "upper_mark_eV": -0.5}, "H 1s": {"electrons_per_atom": 0.6, "centre_eV": -5.09, "lower_mark_eV": -7.4, "upper_mark_eV": -3.5}, "Si 3p": {"electrons_per_atom": 1.4, "centre_eV": -4.01, "lower_mark_eV": -7.3, "upper_mark_eV": -2.6}, "C 2p": {"electrons_per_atom": 3.2, "centre_eV": -4.83, "lower_mark_eV": -7.4, "upper_mark_eV": -2.5}, "P 3p": {"electrons_per_atom": 3.2, "centre_eV": -1.73, "lower_mark_eV": -4.2, "upper_mark_eV": -0.1}}, "shares_within_0.3_eV_of_the_valence_band_top_percent": {"P 3p": 55, "N 2p": 26, "C 2p": 15, "H 1s": 1, "the rest": 2}, "shares_within_0.3_eV_of_the_conduction_band_bottom_percent": {"P 3p": 42, "C 2p": 42, "H 1s": 4, "Si 3p": 2, "the rest": 10}, "shares_of_the_highest_filled_state_percent": {"P 3p": 53, "N 2p": 27, "C 2p": 18, "the rest": 2}, "shares_of_the_lowest_empty_state_percent": {"C 2p": 42, "P 3p": 41, "H 1s": 4, "Si 3p": 2, "the rest": 11}}, "ground_state": {"method": "r²SCAN+rVV10", "program": "our DFT code", "energy_above_hull_meV_per_atom": 166, "magnetic_order": "none"}, "notes_on_the_results": {"notes": ["The remaining notes are on the crystal's structure and ground state.", "Its volume ends 7% smaller than in the measured structure from which it began. The calculation leaves out thermal and zero-point expansion."]}, "run_times": {"this_property": ["Our DFT code, r²SCAN+rVV10 single point with density of states (52 atoms, 48 k-points, 432-point k-mesh for the density of states): 64 s on 16 vCPUs (AMD EPYC)."]}}